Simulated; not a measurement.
{"formula": "Ba2CaV2O8", "space_group": "R-3m", "property": "elastic stiffness", "method": {"name": "r²SCAN, from the stresses under strains of about 1% with the atoms relaxed, at 0 K", "program": "dft", "known_error": "In our tests of r²SCAN on semiconductors and insulators without moments, the bulk modulus was typically 6% from the measured one (167 crystals), and the shear modulus 4%, mostly too high (57)."}, "notes": ["The constants are the independent ones, in Voigt's notation, with x along a and y in the plane of a and b.", "The first three moduli are a polycrystal's, as Hill's means of Reuss's and Voigt's bounds, and they give the sound speeds and the Debye temperature. The hydrostatic bulk modulus is a single crystal's, in the limit of zero pressure. The minimum conductivity is Cahill's estimate of what vibrations alone would carry in the same solid fully disordered, at high temperature, and isn't the crystal's.", "An elastically stable crystal can still have unstable vibrations.", "The remaining notes are on the crystal's structure and ground state.", "In our tests on thirteen oxides of pentavalent V, the gap in r²SCAN was from 13% narrower than the measured one to 30% wider, and more often wider."], "values": {"bulk_modulus_GPa": 83.7, "shear_modulus_GPa": 31.7, "young_modulus_GPa": 84.5, "poisson_ratio": 0.33, "elastically_stable": true, "elastic_constants_GPa": {"C11": 118, "C12": 52.7, "C13": 62.6, "C33": 179, "C44": 25.5, "C14": -0.3}, "density_g_per_cm3": 4.62, "hydrostatic_bulk_modulus_GPa": 81.7, "bulk_modulus_bounds_GPa": [81.7, 85.7], "shear_modulus_bounds_GPa": [30.9, 32.6], "universal_anisotropy_index": 0.33, "bulk_over_shear_modulus": 2.64, "young_moduli_along_x_y_z_GPa": [86.5, 86.5, 133], "linear_compressibilities_along_x_y_z_per_TPa": [5.11, 5.11, 2.01], "longitudinal_sound_speed_km_per_s": 5.22, "transverse_sound_speed_km_per_s": 2.62, "mean_sound_speed_km_per_s": 2.94, "debye_temperature_K": 354, "minimum_lattice_thermal_conductivity_W_per_m_K": 0.95}, "structure": {"cell": {"a": 5.711, "c": 20.779}, "sites": [["Ba", "6c", 0, 0, 0.2014], ["Ca", "3a", 0, 0, 0], ["V", "6c", 0, 0, 0.4006], ["O", "6c", 0, 0, 0.3203], ["O", "18h", 0.1685, 0.8315, 0.0939]], "relaxed_in": "r²SCAN", "starting_structure": "a calculated one from the Open Quantum Materials Database"}, "ground_state": {"method": "r²SCAN", "program": "dft", "energy_above_hull_meV_per_atom": 54, "magnetic_order": "none"}, "run_times": {"this_property": ["r²SCAN relaxation in a fixed cell for the elastic constants, 4 runs (13 atoms, 108 k-points): from 11 s to 14 s (both of those: 5 steps) on 16 vCPUs (AMD EPYC), summing to 51 s.", "r²SCAN relaxation in a fixed cell for the elastic constants (13 atoms, 108 k-points, 2 steps): 9 s on 4 vCPUs (AMD EPYC).", "Together these used 14 vCPU-minutes."]}}